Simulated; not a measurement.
{"formula": "HfNiPdZn", "space_group": "F-43m", "property": "orbital make-up of the electronic states", "method": {"name": "r²SCAN, with Löwdin's projections of the states", "program": "our DFT code", "known_error": "In our tests on 61 crystals, our DFT code and VASP agreed within 0.05 eV on a centre and 1 point on a share nine times in ten, but another choice of orbitals often changes a share by 10 to 60% of itself, and typically moves a centre by 0.1 eV, or by 0.3 for an early metal's d and 0.7 for a metal's p."}, "notes": ["Our DFT code projects the states on free atoms' orbitals, made orthogonal by Löwdin's method, and our own script averages over energy, so counts and shares are approximate.", "A shell's centre is the mean energy of the middle 80% of its filled states, over all its element's atoms, and its marks are the means around their 10% and 90% points. Its count includes its share of the bonds, so a formally empty shell has one too.", "In our tests against measurement (in arXiv:1505.05245 and arXiv:2007.11150), r²SCAN put the d states of Zn and Cd 1.6 to 3.2 eV too high.", "Energies are from the Fermi level, and states are counted down to −12 eV, or −17 for Hf 5d and Zn 3d. A shell may have gaps between its marks, so its centre is a mean and needn't be a level. Weight in a distant band can pull a mark far out, and the centre too.", "Densities of states are of both spins, and are converged to about 5%, except beside narrow peaks and in dips. Those at the Fermi level are averaged over about 0.1 eV, so beside a steep edge they take in its tail.", "The rest of the states lies in shells that aren't named, such as most elements' outer s, or in no orbital, as between the atoms. Most metals' empty p shells aren't projected on, so their neighbours' counts and shares take in part of that weight.", "These states are calculated without spin–orbit coupling, which would split Hf 5d."], "structure": {"cell": {"a": 6.198}, "sites": [["Hf", "4a", 0, 0, 0], ["Ni", "4c", 0.25, 0.25, 0.25], ["Pd", "4d", 0.75, 0.75, 0.75], ["Zn", "4b", 0.5, 0.5, 0.5]], "relaxed_in": "r²SCAN", "starting_structure": "a calculated one from the Open Quantum Materials Database"}, "values": {"filled_shells": {"Hf 5d": {"electrons_per_atom": 3.2, "centre_eV": -2.91, "lower_mark_eV": -5.9, "upper_mark_eV": -0.4}, "Ni 3d": {"electrons_per_atom": 8.9, "centre_eV": -1.96, "lower_mark_eV": -3.1, "upper_mark_eV": -1.1}, "Pd 4d": {"electrons_per_atom": 9.2, "centre_eV": -4.04, "lower_mark_eV": -5.5, "upper_mark_eV": -2.4}, "Zn 3d": {"electrons_per_atom": 10.0, "centre_eV": -7.28, "lower_mark_eV": -7.4, "upper_mark_eV": -6.8}}, "states_at_the_fermi_level_per_eV_per_atom": 0.54, "mean_states_per_eV_per_atom_in_ranges_from_the_fermi_level": {"−1.5 to 0 eV": 0.55, "−0.3 to 0 eV": 0.61, "0 to 0.3 eV": 0.51, "0 to 1.5 eV": 0.43}, "shares_at_the_fermi_level_percent": {"Hf 5d": 37, "Ni 3d": 27, "Pd 4d": 10, "the rest": 26}, "states_at_the_fermi_level_per_eV_per_atom_of_its_element": {"Hf 5d": 0.8, "Ni 3d": 0.57, "Pd 4d": 0.22, "Zn 3d": 0.009}}, "ground_state": {"method": "r²SCAN", "program": "our DFT code", "energy_above_hull_meV_per_atom": 60, "magnetic_order": "none"}, "notes_on_the_results": {"notes": ["Within 1.5 eV of the Fermi level the density of states, per eV and atom and averaged over about 0.1 eV, is highest (1.20) at the lower end of that range. Within 1.5 eV of the Fermi level it is lowest (0.16) at −0.90 eV."]}, "run_times": {"this_property": ["Our DFT code, r²SCAN single point with density of states (4 atoms, 10×10×10 k-mesh, 18×18×18 k-mesh for the density of states): 28 s on 4 vCPUs (AMD EPYC)."]}}